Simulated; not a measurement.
{"material": "perovskite SrHfO₃ with 1 Zn for Hf and 2 Ta for Hf in 8 formula units, in the lowest arrangement found, stress-free", "wanted": "its permittivity, soft modes and gap, as a capacitor's dielectric", "series": ["perovskite SrMO₃ with 1 Zn for M and 2 Ta for M in 8 formula units, in the lowest arrangement found, stress-free: M changes", "perovskite SrHfO₃ with 1 M for Hf and 2 Ta for Hf in 8 formula units, in the lowest arrangement found, stress-free: M changes", "perovskite SrHfO₃ with 1 Zn for Hf in 8 formula units, made neutral, in the lowest arrangement found, stress-free: what makes it neutral changes", "perovskite SrHfO₃ with 1 Zn for Hf and 2 M for Hf in 8 formula units, in the lowest arrangement found, stress-free: M changes", "perovskite AHfO₃ with 1 Zn for Hf and 2 Ta for Hf in 8 formula units, in the lowest arrangement found, stress-free: A changes"], "method": "Plane-wave PAW DFT in VASP 6.6.1 (a patched build, r10), at 0 K and without spin, in a neutral periodic cell, Sr₈Hf₅ZnTa₂O₂₄. It has a cutoff of 600 eV, mostly the GW potentials, a correction for Pulay stress, and 8 k-points, moved a quarter of a step off Γ. The learned potential PET-MAD relaxed all 6 distinct arrangements of the added and missing atoms. It then searched for distortions from 190 shaken starts, and PBEsol relaxed its lowest 3 minima and went on from the lowest. The arrangements had two searches, of which the second and longer favoured symmetric ones, and replaced the first only if PBEsol put it 3 meV per formula unit lower. As the cell repeats, its added Zn and Ta atoms form endless sheets of sites under 4 Å apart. Each functional relaxed the atoms and the lattice itself, and went on downhill wherever a vibration at Γ was unstable, alone or with a strain, whose stiffness was taken from the learned potential. So only distortions with this cell's period were tried. Force constants are by central differences: along all 117 directions in PBEsol, and along the soft and polar ones (23 in r²SCAN+rVV10 and 23 in the LDA) in the others, with PBEsol's between the rest. Optical permittivities and Born charges are by perturbation theory, which VASP doesn't have for meta-GGAs. So each permittivity that is labelled r²SCAN+rVV10 has that functional's structure and forces, but PBEsol's optical part and Born charges on that structure. For fields of 1 MV/cm, the atoms are relaxed at fixed strain under the field's forces on their zero-field Born charges, with the symmetry that the field leaves. Gaps are on a finer mesh through Γ. A hybrid's is for the r²SCAN+rVV10 structure, as PBEsol's gap there plus the hybrid's change from it on a coarse mesh. The dielectric-dependent hybrid is PBE0 with its share of exact exchange set to 1 over PBEsol's mean optical permittivity there. In r²SCAN+rVV10 the force on an atom of Zn has a numerical ripple as it crosses the real-space grid. That was measured by sliding the whole crystal rigidly, at one k-point, and taken off the force constants, though some of it remains in the structure and in the values in a field. ", "definitions": "Permittivities are relative and at fixed strain, for one domain with classical ions at 0 K, and have no part from moving walls, hopping defects or carriers. a, b and c are the conventional axes of the ideal perovskite structure, as this cell deforms them. Where it shears them, values along a, b and c are along the three perpendicular directions that lie nearest to them. A mean is a third of the trace. A numerical range is for every force constant being 0.1 eV/Å² stiffer or softer, and a permittivity is given as over a value where a direction that carries a dipole is too flat to resolve. The permittivity between two fields is the change in electric displacement over the change in field, each applied to the relaxed cell. An axis's soft mode is the lowest transverse vibration that gives at least a tenth of the ions' permittivity along it, or else the one that gives most. Where several give about a tenth, a slight change in the forces can change which that is. A negative frequency is an imaginary one. A polar distortion is one that allows a polarisation which the ions on their ideal sites wouldn't, and may be only a dopant's off-centring. Shifts are from the nearest ideal sites, less the anions' mean shift. Their polarisation has no part from the electrons, and includes that of the atoms that move around a dopant or vacancy, which isn't ferroelectricity. Space groups hold within 0.012 Å, and coordinations are Hoppe's effective ones. A cell's framework is the bonds of the cations on Hf's sites, up to 1.3 times each one's mean length. The cell counts as its phase while it keeps most of the ideal framework's bonds, gains few others, and keeps roughly its shape, so it may be tilted, distorted, or rebuilt around a dopant.", "known_errors": ["Against measurements, where the first method is judged by marks that were set beforehand. In these checks alone, a cell with any polar distortion counts as having a 1/ε of 0, since none of the measured crystals is ferroelectric.", "1/ε of zirconates, hafnates, scandates and like perovskites at room temperature, in r²SCAN+rVV10, PBEsol and the LDA: 22 values are off by a mean 10%, 13% and 11%, or with signs −2.5%, −8% and −2.3% (mark 20%). That passes.", "1/ε between undoped oxides or their axes, in r²SCAN+rVV10, PBEsol and the LDA: 20 changes are off by 23%, 24% and 26% of their mean size (mark 50%); the sign is right in 20, 20 and 20 of 20 (mark 80%). That passes. Scored again afterwards, with each polar cell's own permittivity: 20 changes are off by 24%, 26% and 26% of their mean size; the sign is right in 20, 19 and 20 of 20.", "1/ε with doping or alloying, in rutile, perovskites and MgO, where Al in rutile has only a sign, in r²SCAN+rVV10, PBEsol and the LDA: 7 changes are off by 132%, 122% and 136% of their mean size (mark 50%); the sign is right in 8, 5 and 7 of 10 (mark 80%). That misses. Scored again afterwards, with each polar cell's own permittivity: 7 changes are off by 62%, 72% and 63% of their mean size; the sign is right in 8, 6 and 7 of 10.", "The permittivity in a field has no check against measurements for such oxides.", "Undoped oxides' soft modes at room temperature, in r²SCAN+rVV10, PBEsol and the LDA: 11 values are off by a mean 17%, 27% and 15%, or with signs −14%, −27% and −9% (mark 15%). That misses.", "Undoped oxides' lattice constants at room temperature, in r²SCAN+rVV10, PBEsol and the LDA: 12 values are off by a mean 0.2%, 0.3% and 1.2%, or with signs −0.2%, −0.3% and −1.2% (mark 0.5%). That passes.", "Undoped oxides' optical permittivity, which for the first method is PBEsol's on its structure, in r²SCAN+rVV10, PBEsol and the LDA: 7 values are off by a mean 15%, 16% and 15%, or with signs 15%, 16% and 15% (mark 10%). That misses.", "Undoped oxides' gaps, mostly optical ones, in HSE06, the dielectric-dependent hybrid, r²SCAN+rVV10, PBEsol and the LDA: 18 values are off by a mean 8%, 6%, 29%, 42% and 40%, or with signs −2.6%, 3.0%, −29%, −42% and −40% (mark 10%); 11 changes are off by 38%, 20%, 38%, 48% and 43% of their mean size (mark 50%); the sign is right in 10, 11, 10, 9 and 10 of 11 (mark 80%). That passes.", "A ferroelectric cell's permittivity is that of one frozen domain. So a dopant or strain that makes it more polar can lower it here, and yet raise it at room temperature, by bringing the Curie point nearer. No such permittivity has a check against measurements.", "A finer k-mesh moved a soft mode's force constant by up to 0.1 eV/Å² in rutile, anatase and SrTiO₃, which is about 3% of a permittivity of 100, and 30% of one of 1,000. Equivalent axes can differ by as much. Four cases were repeated whole on finer meshes, which moved their gaps by under 1%.", "In the first 63 repeats in Quantum ESPRESSO, with other potentials, PBEsol's 1/ε differed by a median 3%. Soft crystals differed more: KTaO₃'s permittivity was about 330 here and 2,500 there, and BaO's 109 and 75.", "A doped cell is one arrangement, and not an average over them. So the arrangement, and the cell's shape, can decide the sign of a change, and of a trend with the share.", "The learned potential slightly favours polar forms. Of the first 135 cells that were searched again from another seed, two ended lower, by 1 and 4 meV per formula unit. "], "static_permittivity_along_a_b_c": {"r²SCAN+rVV10": [32.0, 32.7, 31.8], "PBEsol": [34.8, 36.6, 34.6], "LDA": [31.8, 33.8, 31.4]}, "mean_static_permittivity": {"r²SCAN+rVV10": 32.2, "PBEsol": 35.4, "LDA": 32.3}, "principal_static_permittivities": {"r²SCAN+rVV10": [28.6, 30.6, 37.4], "PBEsol": [31.3, 34.1, 40.7], "LDA": [28.7, 30.9, 37.4]}, "optical_permittivity_along_a_b_c": {"PBEsol on the r²SCAN+rVV10 structure": [4.56, 4.54, 4.56], "PBEsol": [4.56, 4.54, 4.56], "LDA": [4.58, 4.56, 4.58]}, "along b (the most polarisable axis in PBEsol)": {"static_permittivity's_numerical_range": {"r²SCAN+rVV10": [31.7, 33.8], "PBEsol": [35.3, 38.2], "LDA": [32.6, 35.2]}, "permittivity_between_fields_of_±1_MV_per_cm": {"r²SCAN+rVV10": 32.9, "PBEsol": 36.4, "LDA": 33.7}, "polarisation_gained_in_each_field_uC_per_cm2": {"r²SCAN+rVV10": [2.82, 2.82], "PBEsol": [3.13, 3.13], "LDA": [2.9, 2.9]}, "energy_stored_in_each_field_J_per_cm3": {"r²SCAN+rVV10": [1.4, 1.4], "PBEsol": [1.56, 1.56], "LDA": [1.44, 1.44]}}, "soft_mode_along_a_b_c_per_cm": {"r²SCAN+rVV10": [207, 139, 189], "PBEsol": [198, 129, 156], "LDA": [183, 186, 192]}, "its_share_of_the_ions'_permittivity": {"r²SCAN+rVV10": [0.11, 0.11, 0.15], "PBEsol": [0.13, 0.12, 0.12], "LDA": [0.13, 0.2, 0.09]}, "the_cell's_lowest_and_highest_optical_vibration_per_cm": {"PBEsol": [62, 827]}, "gap_eV": {"r²SCAN+rVV10": 3.18, "PBEsol": 2.74, "LDA": 2.61, "HSE06": 4.4, "dielectric-dependent hybrid": 4.87}, "dielectric-dependent_hybrid's_share_of_exact_exchange": 0.22, "space_group": {"r²SCAN+rVV10": "P-1", "PBEsol": "P-1", "LDA": "P-1"}, "a_b_c_A": {"r²SCAN+rVV10": [4.035, 4.049, 4.055], "PBEsol": [4.031, 4.045, 4.053], "LDA": [3.996, 4.009, 4.017]}, "angles_deg": {"r²SCAN+rVV10": [90.1, 90.1, 89.9], "PBEsol": [90.1, 90.3, 89.9], "LDA": [90.1, 90.3, 89.9]}, "volume_per_formula_unit_A3": {"r²SCAN+rVV10": 66.25, "PBEsol": 66.09, "LDA": 64.35}, "mean_polar_shift_of_Hf_along_a_b_c_A": {"r²SCAN+rVV10": [0.0, 0.0, 0.0], "PBEsol": [0.0, 0.0, 0.0], "LDA": [0.0, 0.0, 0.0]}, "mean_angle_at_the_anions_that_join_octahedra_deg": {"r²SCAN+rVV10": 159.4, "PBEsol": 158.1, "LDA": 157.4}, "what_explains_them_in_r²SCAN+rVV10": {"by_element": {"Sr": {"mean_bond_A": 2.699, "shortest_bond_A": 2.483, "coordination": 8.7, "largest_shift_A": 0.25, "mean_PBEsol_born_charge_along_a_b_c_e": [2.54, 2.51, 2.55]}, "Zn": {"mean_bond_A": 2.101, "shortest_bond_A": 2.038, "coordination": 5.9, "largest_shift_A": 0.0, "mean_PBEsol_born_charge_along_a_b_c_e": [2.65, 2.85, 2.84]}, "Ta": {"mean_bond_A": 1.985, "shortest_bond_A": 1.945, "coordination": 6.0, "largest_shift_A": 0.0, "mean_PBEsol_born_charge_along_a_b_c_e": [6.92, 6.61, 6.61]}, "Hf": {"mean_bond_A": 2.074, "shortest_bond_A": 2.042, "coordination": 6.0, "largest_shift_A": 0.0, "mean_PBEsol_born_charge_along_a_b_c_e": [5.79, 5.81, 5.8]}, "O": {"largest_shift_A": 0.47, "mean_PBEsol_born_charge_along_a_b_c_e": [-2.74, -2.72, -2.73]}}, "framework's_bonds": {"ideal": 48, "lost": 0, "new": 0}, "valence_edge": {"over_the_mean_potential_at_the_oxygen_cores_eV": 122.65, "elements'_shares": {"O": 0.71, "Zn": 0.24}}, "conduction_edge": {"over_the_mean_potential_at_the_oxygen_cores_eV": 125.84, "elements'_shares": {"Ta": 0.51, "Hf": 0.34, "O": 0.1}}}, "changes": {"from": "perovskite SrHfO₃, stress-free", "1000 over the mean static permittivity": {"r²SCAN+rVV10": -5.3, "PBEsol": -5.0, "LDA": -5.1, "methods_agree_on_the_sign": "yes"}, "the permittivity between fields of ±1 MV/cm along the most polarisable axis": {"r²SCAN+rVV10": 4.8, "PBEsol": 5.0, "LDA": 4.5, "methods_agree_on_the_sign": "yes"}, "the gap, in eV": {"r²SCAN+rVV10": -1.6, "PBEsol": -1.44, "LDA": -1.53, "HSE06": -1.46, "dielectric-dependent hybrid": -1.52, "methods_agree_on_the_sign": "yes"}}, "r²SCAN+rVV10_structure": {"cell_A": [[8.07, 0.006, -0.009], [0.006, 8.098, -0.006], [-0.009, -0.006, 8.11]], "fractional_positions": {"Sr": "0.9929 0.0080 0.0183; 0.9972 0.0064 0.5062; 0.0171 0.4889 0.0032; 0.0169 0.4883 0.4763; 0.4831 0.0117 0.0237; 0.4829 0.0111 0.4968; 0.5028 0.4936 0.9938; 0.5071 0.4920 0.4817", "Zn": "0.2500 0.2500 0.2500", "Ta": "0.2500 0.2500 0.7500; 0.2500 0.7500 0.2500", "Hf": "0.2500 0.7500 0.7500; 0.7500 0.2500 0.2500; 0.7500 0.2500 0.7500; 0.7500 0.7500 0.2500; 0.7500 0.7500 0.7500", "O": "0.2747 0.2730 0.9876; 0.0001 0.2773 0.2246; 0.2261 0.9877 0.2256; 0.2253 0.2270 0.5124; 0.0058 0.2134 0.7756; 0.2905 0.0049 0.7676; 0.2832 0.7266 0.0047; 0.0059 0.7215 0.2163; 0.2739 0.5123 0.2744; 0.2168 0.7734 0.4953; 0.0021 0.7915 0.7835; 0.2095 0.4951 0.7324; 0.7241 0.2075 0.9983; 0.4999 0.2227 0.2754; 0.7834 0.9984 0.2856; 0.7759 0.2925 0.5017; 0.4942 0.2866 0.7244; 0.7216 0.0010 0.6994; 0.7148 0.7937 0.0010; 0.4941 0.7785 0.2837; 0.7166 0.5016 0.2144; 0.7852 0.7063 0.4990; 0.4979 0.7085 0.7165; 0.7784 0.4990 0.8006"}}, "run_times": ["a search with the learned potential PET-MAD (40 atoms): 206 s on 16 vCPUs (AMD EPYC).", "a search with the learned potential PET-MAD (40 atoms): 264 s on 32 vCPUs (AMD EPYC).", "PBEsol relaxation in VASP, 4 runs (40 atoms): 198 to 626 s each on 32 vCPUs (AMD EPYC, Intel Xeon).", "PBEsol forces on displaced atoms in VASP, 8 runs (40 atoms): 1,021 to 3,043 s each on 32 vCPUs (AMD EPYC, Intel Xeon).", "r²SCAN+rVV10 relaxation in VASP (40 atoms): 1,271 s on 32 vCPUs (AMD EPYC).", "PBEsol permittivity and Born charges by perturbation theory in VASP, 2 runs (40 atoms): 915 to 1,261 s each on 32 vCPUs (AMD EPYC, Intel Xeon).", "r²SCAN+rVV10 forces on displaced atoms in VASP, 9 runs (40 atoms): 573 to 1,377 s each on 32 vCPUs (AMD EPYC, Intel Xeon).", "r²SCAN+rVV10 forces on a crystal that slides across the grid in VASP, 2 runs (40 atoms): 527 to 1,477 s each on 16 vCPUs (AMD EPYC).", "r²SCAN+rVV10 relaxation under constant forces in VASP (40 atoms): 1,042 s on 32 vCPUs (Intel Xeon).", "r²SCAN+rVV10 levels on a fine mesh in VASP (40 atoms): 874 s on 32 vCPUs (Intel Xeon).", "PBEsol relaxation under constant forces in VASP (40 atoms): 306 s on 32 vCPUs (AMD EPYC).", "PBEsol levels on a fine mesh in VASP, 2 runs (40 atoms): 451 to 647 s each on 32 vCPUs (Intel Xeon).", "LDA relaxation in VASP (40 atoms): 313 s on 32 vCPUs (Intel Xeon).", "LDA forces on displaced atoms in VASP, 5 runs (40 atoms): 160 to 1,099 s each on 32 vCPUs (AMD EPYC, Intel Xeon).", "LDA permittivity and Born charges by perturbation theory in VASP (40 atoms): 959 s on 32 vCPUs (AMD EPYC).", "LDA relaxation under constant forces in VASP (40 atoms): 408 s on 32 vCPUs (AMD EPYC).", "LDA levels on a fine mesh in VASP (40 atoms): 613 s on 32 vCPUs (AMD EPYC).", "HSE06 single point in VASP (40 atoms): 3,334 s on 32 vCPUs (AMD EPYC).", "dielectric-dependent hybrid single point in VASP (40 atoms): 1,672 s on 32 vCPUs (AMD EPYC)."]}